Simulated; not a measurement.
{"formula": "MgB2", "space_group": "P6/mmm", "property": "sound speeds, the Debye temperature, and rough estimates of the thermal conductivity", "method": {"name": "Christoffel's equation for sound, starting from the crystal as relaxed in rVV10", "program": "VASP 6.6.1", "run_in": "rVV10", "by_quantity": ["Debye temperature, longitudinal speed of sound, transverse speed of sound: rVV10, from the elastic constants"], "in_general": "The elastic constants, from strained cells in the ground state's own method, give the speeds and the Debye temperature. Cahill's model gives the conductivity of a glass, and Slack's formula a rough one for the crystal, with no scattering calculated and the anharmonicity guessed from Poisson's ratio. In our test on 51 measured crystals, with r²SCAN's elastic constants, Slack's was typically off by a factor of 2.6, either way. The ground state's own program gives the stresses. Our own scripts fit the elastic constants to them, and apply the published formulas."}, "structure": {"cell": {"a": 3.076, "c": 3.517}, "sites": [["Mg", "1a", 0, 0, 0], ["B", "2d", "1/3", "2/3", 0.5]], "relaxed_in": "rVV10", "starting_structure": "a measured one from the Crystallography Open Database"}, "values": {"longitudinal_sound_speed_of_a_polycrystal_in_km/s": 10.67, "shear_sound_speed_of_a_polycrystal_in_km/s": 6.62, "Debye_mean_of_the_sound_speeds_in_km/s": 7.09, "highest_sound_speed_in_any_direction_in_km/s": 12.63, "lowest_sound_speed_in_any_direction_in_km/s": 5.0, "acoustic_impedance_of_a_polycrystal_in_MRayl": 28.2, "Debye_temperature_from_the_elastic_constants_in_K": 992, "least_lattice_thermal_conductivity_at_300_K_by_Cahill's_model_in_W/(m_K)": 1.73, "lattice_thermal_conductivity_at_300_K_by_Slack's_formula_in_W/(m_K)": null}, "notes_on_the_results": {"notes": ["Sound, from the elastic constants by VASP's rVV10: in a polycrystal 10.67 km/s lengthwise and 6.62 in shear, from a bulk modulus of 147 GPa, a shear modulus of 116 GPa and a density of 2.65 g/cm³. Its acoustic impedance is 28.2 MRayl.", "The three waves' speeds in km/s are 12.63, 8.30 and 5.00 along a; 10.01, 5.00 and 5.00 along c. Over all directions they range from 5.00 to 12.63.", "Debye temperature: 992 K, from a mean speed of 7.09 km/s, which is over the single crystal's directions and weights the slowest waves most.", "Cahill's model gives 1.73 W/(m K) at 300 K for the conductivity that its lattice would have as a glass, which is roughly the least that it could have.", "In rVV10 it is a metal, whose electrons carry and scatter heat, so Slack's estimate is left out."]}, "run_times": {"this_calculation": ["The learned potential PET-OMat, finite-difference Hessian to precondition DFT's relaxation, 4 runs (3 atoms): 1 to 13 s each on 4 vCPUs (AMD EPYC), summing to 22 s.", "VASP, rVV10 relaxation in a fixed cell for the elastic constants, 4 runs (3 atoms, 12,096 k-points): from 42 s (1 step) to 5.6 min (4 steps) on 16 vCPUs (AMD EPYC), summing to 12 min.", "Together these used 3.3 vCPU-hours."]}}